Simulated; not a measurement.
{"formula": "Ti5RuPd4", "space_group": "P4/mmm", "property": "electric field gradients and quadrupole couplings", "method": {"name": "r²SCAN", "program": "our DFT code", "known_error": "In our tests on 74 crystals, none a known magnet or with a U, 83 quadrupole couplings lay typically 10% from the measured ones, but small ones can be far off, and in four salts with nearly degenerate d orbitals Fe's Mössbauer splittings were mostly 1.6 to 3 times too large."}, "notes": ["The gradients are for atoms at rest. Vzz is the tensor's principal value of largest size. A coupling is the size of eQVzz/h, for the isotope's tabulated quadrupole moment Q (Stone, IAEA, INDC(NDS)-0833, 2021). A site's number counts its element's sites in the structure's order.", "The remaining notes are on the crystal's structure and ground state.", "r²SCAN can give a metal moments that are too large, or that the real one lacks, and can choose the wrong order."], "caution": "Some of these results are doubtful; see the notes after them.", "structure": {"cell": {"a": 2.968, "c": 17.553}, "sites": [["Ti", "1a", 0, 0, 0], ["Ti", "2g", 0, 0, 0.2061], ["Ti", "2g", 0, 0, 0.4113], ["Ru", "1d", 0.5, 0.5, 0.5], ["Pd", "2h", 0.5, 0.5, 0.1009], ["Pd", "2h", 0.5, 0.5, 0.3131]], "relaxed_in": "r²SCAN", "starting_structure": "a calculated one from the Alexandria database"}, "values": {"sites": {"Ti1": {"Vzz_1e21_V_per_m2": 1.8, "asymmetry": 0.0, "Vzz_axis": "along c", "isotope": "49Ti", "quadrupole_coupling_size_MHz": 10.8, "highest_NQR_line_MHz": 2.3}, "Ti2": {"Vzz_1e21_V_per_m2": 0.66, "asymmetry": 0.0, "Vzz_axis": "along c", "isotope": "49Ti", "quadrupole_coupling_size_MHz": 3.94, "highest_NQR_line_MHz": 0.844}, "Ti3": {"Vzz_1e21_V_per_m2": 0.81, "asymmetry": 0.0, "Vzz_axis": "along c", "isotope": "49Ti", "quadrupole_coupling_size_MHz": 4.82, "highest_NQR_line_MHz": 1.03}, "Ru": {"Vzz_1e21_V_per_m2": 5.58, "asymmetry": 0.0, "isotope": "101Ru", "quadrupole_coupling_size_MHz": 62.0, "highest_NQR_line_MHz": 18.6}, "Pd1": {"Vzz_1e21_V_per_m2": 1.51, "asymmetry": 0.0, "isotope": "105Pd", "quadrupole_coupling_size_MHz": 24.1, "highest_NQR_line_MHz": 7.24}, "Pd2": {"Vzz_1e21_V_per_m2": -0.26, "asymmetry": 0.0, "isotope": "105Pd", "quadrupole_coupling_size_MHz": 4.08, "highest_NQR_line_MHz": 1.22}}}, "ground_state": {"method": "r²SCAN", "program": "our DFT code", "energy_above_hull_meV_per_atom": 45, "magnetic_order": "ferrimagnetic", "kind_of_order_is_decided_in_this_method": false}, "notes_on_the_results": {"notes": ["The gradient at Pd1 and Pd2 is what is left of large parts that cancel. In our repeats of gradients over 0.3 × 10²¹ V/m² that passed our other checks, our DFT code's and VASP's sizes differed by over a quarter at 3 of 36 sites of Pd and 12 of 55 of Pt.", "At Ru, Pd1 and Pd2, a coarser mesh of k-points may change the gradient by up to a quarter, or by 0.04 × 10²¹ V/m² where it is small.", "The gradients are those of the magnetic state, whose order, uneven filling of the orbitals or slight distortion can give a site a gradient or an asymmetry that the structure's symmetry forbids. Where it makes a site's atoms differ, the largest is given. Vzz runs from +0.56 to +0.66 at Ti2, from +0.73 to +0.81 at Ti3, from +0.33 to +1.51 at Pd1 and from −0.26 to −0.10 at Pd2. An NQR line leaves out the hyperfine field of that order, which would split it.", "The remaining notes are on the crystal's structure and ground state.", "The magnetic order is undecided, since the lowest states are too close to rank with confidence."]}, "run_times": {"this_property": ["Our DFT code, r²SCAN single point with electric field gradients, 2 runs (10 atoms, spin-polarised): 87 s (1,350 k-points) and 2.5 min (2,646 k-points) on 16 vCPUs (AMD EPYC)."]}}